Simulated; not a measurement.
{"material": "amorphous SiO₂/largely crystalline HfO₂ with an oxide layer of 50% Rb and 50% Zr", "family": "dipole layers between amorphous silica and largely crystalline hafnia", "design": {"dopant": "Rb", "codopant": "Zr", "share": 50}, "added_cations_1e14_per_cm2": {"Rb": 3.63, "Zr": 3.63}, "method": "Learned potentials made this structure. NEP89 quenched the two films, and PET-MAD relaxed them, and then, with every mass set to 25 u, melted the middle of the stack at 5000 K, held it at 3200 K for 4.5 ps, cooled it to 1400 K in 9 ps and then to 100 K, and relaxed it. r²SCAN at 500 eV (PAW, Γ point, dipole correction) then relaxed it for up to 12 steps, towards 0.12 eV/Å. Atoms tagged 0 stayed where the potentials put them, and those tagged 2 moved as one body. The undoped stacks' and crystalline oxides' values were calculated beforehand in the DFT code, with the same PAW files. A threshold shift is the vacuum step of a blank, which is the same stack with a layer of HfO₂, less this stack's.", "check_against_measurements": "This method missed its check: for six elements, differences between mean shifts were 0.32 V off, where 0.25 was allowed and predicting no change gives 0.44. That supports a large change's direction, and not its size. The other quantities are unchecked. No measured shift was compared for Rb. No measured shift was compared for Zr.", "limits": "There is no silicon channel, gate metal or fixed charge, and the layer was put at the interface by hand. The potentials have no explicit long-range electrostatics. PET-MAD's energies favour large dipoles more than r²SCAN's do, so it probably exaggerates differences between layers. The slab's free faces can set its gap. The melt's height is fixed by an assumed volume for each oxide, which the added thickness mostly repeats.", "note": "This is one small glass. Its step scatters from glass to glass by 0.6 to 1.2 V, depending on the layer, so only the mean of many is a prediction. A state's shares are as the DFT code divides it among the atoms, and another division would give other shares.", "zero_of_the_shifts": "The blank only adds HfO₂ to HfO₂, which should shift nothing, yet its vacuum step lies 0.26 ± 0.05 V from that of the stack with no layer, for an unknown cause. So the zero of these shifts is unsure by about that much, and those from the blank were mostly more negative than the measured ones.", "threshold_shift_of_all_cells_V": {"mean": -1.13, "standard_error": 0.084, "cells": 127, "mean_from_the_stack_with_no_layer": -0.869}, "r2SCAN": {"vacuum_step_hafnia_less_silica_eV": 0.194, "slab_gap_eV": 3.985, "highest_filled_state_shares": {"Si": 0.0, "O": 0.95, "Hf": 0.05, "Zr": 0.0, "Rb": 0.0}, "lowest_empty_state_shares": {"Si": 0.17, "O": 0.65, "Hf": 0.08, "Zr": 0.02, "Rb": 0.08}, "threshold_shift_V": -1.667, "largest_force_left_eV_per_angstrom": 0.11, "dopants": {"Rb": {"effective_coordination_number": 6.08, "oxygen_bond_angstrom": 3.04, "share_of_its_oxygens_on_Si": 0.52, "share_of_its_oxygens_on_Hf": 0.4}, "Zr": {"effective_coordination_number": 4.89, "oxygen_bond_angstrom": 2.067, "share_of_its_oxygens_on_Si": 0.35, "share_of_its_oxygens_on_Hf": 0.53}}, "Si_O_Si_bridges": 43, "oxygens_on_one_Si": 10, "O_O_bonds": 0}, "structure_from_the_learned_potentials": {"cell_angstrom": [10.5, 10.5, 29.0], "elements": "Si Si O O O O O Si O O Si O O O Si O O O Si O O Si Si O O O O Si O O O O Si O Si O Si O Si O O O O O Si O Si Si Si O O Si Si O O O O O O Si O O O O O Si O Si Si O Si O O O O Hf O Hf Hf Hf O O O O O O Hf Hf Hf O O O Hf Hf Hf O O O O O Hf O O O O Hf Hf O O Hf O Hf O O O Hf Hf O O O Hf Hf O O Hf O Hf Hf O Hf O Hf O O O O O O O O O O O O O Zr O Zr Zr Zr Rb O O O O O Rb O O Rb Rb O", "tags": "000111010100000011001001000110110001111011011111100000000101101100010110222122122112112112122112112122221111222212121212121111222122111111112222111111111111111111", "positions_angstrom": [[7.484, 8.54, 6.039], [7.099, 0.85, 6.028], [1.597, 6.34, 5.697], [7.784, 2.802, 10.361], [3.98, 6.479, 10.416], [8.474, 0.34, 11.237], [4.735, 9.194, 8.706], [0.674, 8.284, 12.621], [6.748, 2.186, 5.161], [0.602, 0.578, 10.646], [2.865, 2.581, 6.164], [6.34, 3.605, 7.272], [8.898, 7.745, 6.086], [1.711, 3.65, 5.728], [1.023, 4.974, 6.339], [5.766, 0.5, 6.928], [2.668, 6.821, 18.109], [9.855, 3.991, 14.784], [5.43, 6.338, 5.803], [4.28, 2.982, 5.524], [5.298, 5.044, 12.085], [6.027, 9.98, 8.178], [9.657, 0.68, 7.858], [10.158, 2.862, 11.27], [5.428, 6.012, 7.418], [2.886, 7.628, 7.654], [1.308, 4.886, 7.941], [2.524, 7.136, 10.665], [4.119, 3.917, 9.862], [9.919, 5.189, 6.147], [6.702, 0.367, 9.371], [1.468, 4.51, 18.369], [6.574, 5.019, 8.055], [10.076, 2.051, 8.652], [5.82, 3.424, 5.731], [1.814, 2.861, 9.981], [7.226, 1.278, 10.63], [4.317, 5.083, 14.82], [2.546, 5.555, 19.08], [6.456, 7.503, 5.373], [3.922, 1.332, 10.095], [9.631, 4.812, 9.658], [7.07, 8.876, 7.587], [1.335, 6.139, 10.209], [4.933, 5.126, 10.547], [6.32, 5.183, 9.65], [8.953, 3.894, 10.873], [4.416, 0.813, 11.604], [9.802, 10.111, 10.57], [3.097, 2.569, 7.764], [2.08, 8.963, 5.568], [1.762, 10.338, 6.398], [2.645, 7.499, 6.049], [8.332, 1.097, 7.048], [2.472, 10.2, 7.842], [7.482, 9.965, 5.228], [10.321, 6.966, 8.097], [2.446, 8.587, 9.958], [4.007, 6.961, 5.36], [0.37, 5.682, 9.019], [4.422, 9.703, 11.709], [2.395, 1.121, 5.643], [9.47, 9.984, 8.977], [3.506, 1.183, 12.872], [0.201, 0.15, 6.728], [9.241, 6.435, 6.976], [7.943, 5.784, 7.668], [0.432, 2.09, 10.081], [3.154, 8.936, 8.576], [10.178, 8.768, 11.394], [3.291, 2.632, 9.366], [5.884, 4.93, 5.075], [5.514, 4.187, 21.908], [5.516, 7.688, 21.902], [8.041, 0.694, 22.103], [3.453, 6.263, 16.218], [8.038, 7.692, 22.099], [4.257, 0.687, 23.486], [8.918, 9.72, 17.463], [9.507, 4.19, 23.498], [2.787, 7.684, 22.093], [4.573, 7.78, 13.423], [7.347, 0.679, 18.358], [0.266, 0.7, 21.904], [4.68, 2.267, 19.108], [1.465, 6.041, 20.265], [4.258, 4.185, 23.491], [10.482, 4.367, 19.792], [5.555, 9.235, 16.495], [5.547, 2.439, 23.865], [7.375, 7.55, 17.848], [0.263, 4.188, 21.914], [9.507, 7.69, 23.486], [0.112, 4.713, 16.413], [5.477, 4.046, 19.619], [3.108, 2.433, 23.92], [4.883, 9.978, 18.175], [9.868, 0.928, 18.105], [0.299, 9.442, 23.849], [6.872, 2.461, 20.273], [1.675, 9.438, 22.381], [0.265, 7.686, 21.904], [2.791, 0.69, 22.095], [3.108, 9.435, 23.907], [1.908, 5.063, 15.782], [0.392, 0.932, 19.877], [8.217, 2.442, 18.681], [4.444, 10.138, 15.15], [8.357, 5.945, 23.919], [9.51, 0.691, 23.489], [5.518, 0.698, 21.906], [1.671, 2.438, 22.394], [9.234, 8.974, 19.512], [5.546, 9.438, 23.853], [7.192, 5.246, 15.204], [6.923, 5.94, 22.391], [5.73, 0.591, 19.593], [8.039, 4.191, 22.111], [2.058, 7.498, 12.174], [3.108, 5.94, 23.917], [0.426, 7.856, 19.543], [6.926, 9.442, 22.39], [1.522, 2.444, 20.225], [10.37, 7.286, 13.608], [0.507, 8.119, 15.573], [9.953, 9.752, 15.732], [4.256, 7.685, 23.481], [1.671, 5.935, 22.393], [8.36, 9.441, 23.917], [7.686, 7.58, 19.805], [0.297, 5.942, 23.865], [6.923, 2.441, 22.396], [9.499, 2.548, 20.186], [1.345, 9.584, 20.171], [9.572, 3.875, 17.972], [2.499, 7.928, 15.45], [0.211, 8.257, 17.603], [9.505, 6.253, 19.685], [6.738, 5.849, 20.205], [7.367, 9.794, 16.174], [8.359, 2.44, 23.925], [5.547, 5.939, 23.858], [0.299, 2.437, 23.868], [2.787, 4.186, 22.108], [7.452, 6.975, 13.323], [6.626, 5.765, 17.042], [9.772, 6.434, 15.896], [8.831, 5.748, 13.97], [3.477, 9.429, 13.578], [5.616, 6.177, 13.798], [9.112, 1.269, 14.096], [8.623, 4.75, 12.161], [4.819, 5.176, 17.556], [5.363, 7.257, 16.028], [6.722, 9.323, 20.304], [6.963, 3.954, 18.089], [2.339, 3.905, 13.118], [6.007, 1.351, 11.682], [3.766, 4.983, 19.878], [4.116, 2.457, 16.394], [6.614, 8.143, 11.017], [1.279, 9.444, 13.566]]}, "structure_after_r2SCAN": {"cell_angstrom": [10.5, 10.5, 29.0], "elements": "Si Si O O O O O Si O O Si O O O Si O O O Si O O Si Si O O O O Si O O O O Si O Si O Si O Si O O O O O Si O Si Si Si O O Si Si O O O O O O Si O O O O O Si O Si Si O Si O O O O Hf O Hf Hf Hf O O O O O O Hf Hf Hf O O O Hf Hf Hf O O O O O Hf O O O O Hf Hf O O Hf O Hf O O O Hf Hf O O O Hf Hf O O Hf O Hf Hf O Hf O Hf O O O O O O O O O O O O O Zr O Zr Zr Zr Rb O O O O O Rb O O Rb Rb O", "tags": "000111010100000011001001000110110001111011011111100000000101101100010110222122122112112112122112112122221111222212121212121111222122111111112222111111111111111111", "positions_angstrom": [[7.484, 8.54, 6.039], [7.099, 0.85, 6.028], [1.597, 6.34, 5.697], [7.78, 2.797, 10.306], [3.966, 6.452, 10.426], [8.467, 0.351, 11.218], [4.735, 9.194, 8.706], [0.6, 8.268, 12.596], [6.748, 2.186, 5.161], [0.586, 0.579, 10.634], [2.865, 2.581, 6.164], [6.34, 3.605, 7.272], [8.898, 7.745, 6.086], [1.711, 3.65, 5.728], [1.023, 4.974, 6.339], [5.766, 0.5, 6.928], [2.282, 6.701, 17.961], [9.605, 3.904, 14.724], [5.43, 6.338, 5.803], [4.28, 2.982, 5.524], [5.294, 4.964, 12.07], [6.027, 9.98, 8.178], [9.657, 0.68, 7.858], [10.139, 2.883, 11.252], [5.428, 6.012, 7.418], [2.886, 7.628, 7.654], [1.308, 4.886, 7.941], [2.516, 7.118, 10.678], [4.12, 3.918, 9.813], [9.919, 5.189, 6.147], [6.698, 0.368, 9.36], [1.046, 4.428, 18.313], [6.574, 5.019, 8.055], [10.076, 2.051, 8.652], [5.82, 3.424, 5.731], [1.814, 2.847, 9.98], [7.222, 1.283, 10.613], [4.088, 4.991, 14.689], [2.13, 5.486, 18.985], [6.456, 7.503, 5.373], [3.935, 1.331, 10.083], [9.622, 4.809, 9.625], [7.07, 8.876, 7.587], [1.339, 6.121, 10.194], [4.925, 5.102, 10.546], [6.314, 5.181, 9.642], [8.929, 3.902, 10.841], [4.425, 0.816, 11.601], [9.789, 10.112, 10.558], [3.097, 2.569, 7.764], [2.08, 8.963, 5.568], [1.762, 10.338, 6.398], [2.645, 7.499, 6.049], [8.332, 1.097, 7.048], [2.472, 10.2, 7.842], [7.482, 9.965, 5.228], [10.321, 6.966, 8.097], [2.457, 8.568, 9.959], [4.007, 6.961, 5.36], [0.367, 5.678, 9.015], [4.442, 9.709, 11.671], [2.395, 1.121, 5.643], [9.46, 9.984, 8.961], [3.508, 1.187, 12.855], [0.201, 0.15, 6.728], [9.241, 6.435, 6.976], [7.943, 5.784, 7.668], [0.423, 2.094, 10.085], [3.154, 8.936, 8.576], [10.137, 8.74, 11.33], [3.291, 2.626, 9.366], [5.884, 4.93, 5.075], [5.081, 4.151, 21.814], [5.083, 7.651, 21.807], [7.608, 0.658, 22.008], [3.185, 6.11, 16.127], [7.606, 7.656, 22.005], [3.824, 0.651, 23.391], [8.713, 9.701, 17.352], [9.074, 4.153, 23.403], [2.354, 7.648, 21.998], [4.44, 7.692, 13.274], [6.977, 0.631, 18.233], [-0.166, 0.664, 21.81], [4.287, 2.199, 18.967], [1.059, 6.002, 20.16], [3.826, 4.149, 23.396], [10.044, 4.331, 19.717], [5.442, 9.065, 16.49], [5.114, 2.403, 23.771], [6.904, 7.572, 17.756], [-0.17, 4.151, 21.82], [9.074, 7.654, 23.392], [-0.128, 4.582, 16.369], [5.058, 3.976, 19.504], [2.675, 2.397, 23.826], [4.591, 9.888, 18.044], [9.536, 0.933, 17.994], [-0.134, 9.406, 23.754], [6.474, 2.409, 20.165], [1.243, 9.402, 22.287], [-0.168, 7.65, 21.809], [2.358, 0.654, 22.0], [2.676, 9.399, 23.812], [1.714, 4.805, 15.765], [0.01, 0.908, 19.796], [7.829, 2.384, 18.59], [4.379, 9.969, 15.08], [7.925, 5.909, 23.824], [9.078, 0.655, 23.394], [5.085, 0.661, 21.812], [1.239, 2.401, 22.3], [8.836, 8.941, 19.394], [5.114, 9.402, 23.758], [7.015, 5.195, 15.195], [6.49, 5.904, 22.296], [5.348, 0.54, 19.475], [7.606, 4.154, 22.017], [1.978, 7.46, 12.164], [2.676, 5.904, 23.822], [0.022, 7.818, 19.504], [6.493, 9.406, 22.295], [1.126, 2.408, 20.14], [10.236, 7.299, 13.56], [0.322, 8.084, 15.55], [9.83, 9.757, 15.647], [3.823, 7.648, 23.386], [1.238, 5.898, 22.299], [7.927, 9.405, 23.823], [7.269, 7.565, 19.723], [-0.135, 5.906, 23.77], [6.49, 2.405, 22.302], [9.102, 2.506, 20.1], [0.939, 9.545, 20.088], [9.152, 3.87, 17.879], [2.282, 7.806, 15.374], [-0.129, 8.218, 17.546], [9.081, 6.232, 19.608], [6.33, 5.811, 20.041], [7.206, 9.728, 16.043], [7.927, 2.404, 23.83], [5.114, 5.903, 23.763], [-0.134, 2.401, 23.773], [2.355, 4.15, 22.014], [7.307, 6.942, 13.341], [6.344, 5.677, 17.02], [9.647, 6.347, 15.825], [8.682, 5.718, 13.953], [3.417, 9.368, 13.495], [5.455, 6.119, 13.805], [8.552, 1.212, 14.163], [8.557, 4.782, 12.094], [4.507, 5.134, 17.496], [5.119, 7.116, 15.888], [6.324, 9.294, 20.214], [6.551, 3.828, 17.959], [2.102, 3.731, 13.125], [6.017, 1.364, 11.678], [3.343, 4.892, 19.771], [4.023, 2.283, 16.137], [6.618, 8.124, 11.061], [1.225, 9.462, 13.468]]}, "run_times": ["melt and quench of 2 cells with the learned potential PET-MAD, 64 runs (162 atoms): 2,123 to 4,220 s each on 4 vCPUs (AMD EPYC, Intel Xeon).", "r²SCAN relaxation, 127 runs (162 atoms): 100 to 1,238 s each on 16 vCPUs (AMD EPYC, Intel Xeon).", "HSE06 single point, 4 runs (162 atoms): 411 to 592 s each on 16 vCPUs (AMD EPYC)."]}